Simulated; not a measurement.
{"formula": "YbMgSn", "space_group": "P-62m", "property": "Seebeck coefficient against doping and temperature", "of": {"carriers": "holes"}, "method": {"name": "Boltzmann equation at a constant relaxation time, on r²SCAN's bands with spin–orbit coupling", "program": "The DFT code and BoltzTraP2 26.3.1", "known_error": "In our tests on six undoped semimetals at 300 K, it had the wrong sign in four, and missed the measured coefficients by 9 to 177 μV/K. In later tests with the DFT code on ScAs and WSi₂, whose bands overlap by over 1 eV, it had the right signs, and missed their small coefficients by up to 7 μV/K. Our only test on a doped crystal whose bands overlap by over 0.1 eV in r²SCAN was Cu₃SbSe₄, which is really a semiconductor, and there it missed measured coefficients by up to 340 μV/K."}, "notes": ["BoltzTraP2 interpolated the bands from 526 k-points that symmetry leaves distinct, and misses further points near the edges by about 1 meV.", "Each mass is that of one parabolic band with as many holes and the same conductivity or Seebeck coefficient. Those are of the holes alone, and count the undoped crystal's own among them.", "The values without an axis are for grains of all orientations side by side.", "While one sign of carrier conducts, the coefficient depends on how the relaxation time changes with energy, and not on its length. The second set of values has scattering in proportion to the density of states, which in doped crystals missed measurements by more, nearly always falling short, and sometimes had the wrong sign. Among undoped semimetals it had the measured sign in CoSi, NbP, NbAs, TaAs and ScAs, but on r²SCAN's bands not in Fe₂VAl.", "Doping only moves the Fermi level in the static crystal's bands, which is crude at 10²¹ per cm³. Phonon drag and polarons are left out, and whether the crystal can be so doped or so heated isn't calculated.", "The remaining notes are on the crystal's structure and ground state.", "r²SCAN binds trivalent Yb too weakly, by about 0.6 eV for each Yb atom beyond its usual error, and divalent YbCl₂ by 0.4, in our tests against measurement. It also puts Yb's filled 4f levels too high, which narrows the gap of a compound of divalent Yb or closes it."], "caution": "Some of these results are doubtful; see the notes after them.", "structure": {"cell": {"a": 7.587, "c": 4.664}, "sites": [["Yb", "3f", 0.4259, 0, 0], ["Mg", "3g", 0.754, 0, 0.5], ["Sn", "1a", 0, 0, 0], ["Sn", "2d", "1/3", "2/3", 0.5]], "relaxed_in": "r²SCAN", "starting_structure": "a calculated one from the Materials Project"}, "values": {"net_doping_per_cm3": [1e+18, 1e+19, 1e+20, 1e+21], "seebeck_coefficient_microvolt_per_K": {"300 K": [-106, -106, -107, -102], "600 K": [-114, -114, -115, -127], "900 K": [-91, -91, -92, -100]}, "seebeck_coefficient_with_scattering_by_density_of_states_microvolt_per_K": {"300 K": [-72, -72, -77, -109], "600 K": [-66, -66, -67, -77], "900 K": [-65, -65, -65, -71]}, "seebeck_coefficient_by_axis_microvolt_per_K": {"a": {"300 K": [-90, -90, -89, -83], "600 K": [-114, -114, -116, -126], "900 K": [-92, -92, -93, -102]}, "c": {"300 K": [-123, -124, -126, -127], "600 K": [-113, -114, -115, -129], "900 K": [-89, -89, -90, -99]}}, "conductivity_over_relaxation_time_1e18_per_ohm_m_s": {"300 K": [24, 24, 22, 15], "600 K": [67, 66, 65, 54], "900 K": [99, 99, 98, 90]}, "conductivity_over_relaxation_time_by_axis_1e18_per_ohm_m_s": {"a": {"300 K": [19, 19, 18, 13], "600 K": [49, 49, 48, 40], "900 K": [75, 75, 74, 67]}, "c": {"300 K": [35, 35, 32, 19], "600 K": [100, 100, 99, 81], "900 K": [150, 150, 150, 130]}}, "undoped_seebeck_coefficient_microvolt_per_K": {"300 K": -106, "600 K": -114, "900 K": -91}, "undoped_seebeck_coefficient_with_scattering_by_density_of_states_microvolt_per_K": {"300 K": -72, "600 K": -66, "900 K": -65}, "undoped_seebeck_coefficient_by_axis_microvolt_per_K": {"a": {"300 K": -90, "600 K": -114, "900 K": -92}, "c": {"300 K": -123, "600 K": -113, "900 K": -89}}, "undoped_conductivity_over_relaxation_time_1e18_per_ohm_m_s": {"300 K": 24, "600 K": 67, "900 K": 99}, "undoped_conductivity_over_relaxation_time_by_axis_1e18_per_ohm_m_s": {"a": {"300 K": 19, "600 K": 49, "900 K": 75}, "c": {"300 K": 35, "600 K": 100, "900 K": 150}}, "undoped_carriers_of_each_sign_per_cm3": {"300 K": 3.3e+20, "600 K": 1.2e+21, "900 K": 2.4e+21}, "fermi_level_below_the_valence_band_top_eV": {"300 K": [0.05, 0.05, 0.06, 0.09], "600 K": [-0.01, -0.01, -0.01, 0.01], "900 K": [-0.07, -0.07, -0.07, -0.05]}, "conductivity_mass_in_electron_masses": {"300 K": [6.3, 6.3, 6.8, 12], "600 K": [40, 40, 41, 44], "900 K": [78, 78, 79, 80]}, "seebeck_mass_in_electron_masses": {"300 K": [2.9, 3.0, 3.1, 3.9], "600 K": [8.8, 8.8, 8.8, 9.2], "900 K": [12, 12, 12, 13]}, "overlap_of_these_bands_eV": 0.18}, "ground_state": {"method": "r²SCAN", "program": "dft", "energy_above_hull_meV_per_atom": 0, "magnetic_order": "none"}, "notes_on_the_results": {"notes": ["The undoped crystal's own electrons and holes change the coefficient by 10 μV/K or more up to 10²¹ per cm³ at 300 K, up to 10²¹ at 600 K and up to 10²¹ at 900 K, and the second set's often at heavier doping and lower temperature too. Those values, of which some even have their sign reversed, hang on the overlap, and on giving electrons and holes the same relaxation time. r²SCAN can close a real gap.", "The holes are so heavy that they may hop rather than move in bands, which the calculation assumes.", "The bands have an overlap of 0.18 eV, against an overlap of 0.18 eV without spin–orbit coupling. A narrow gap or an overlap can change much with the method, and these results with it. r²SCAN puts empty f bands too low and filled ones too high, so these results would be unreliable if the narrow f bands of Yb lay near a band edge, which this calculation doesn't tell.", "Within 0.3 eV of their top, the valence bands have maxima at Γ (one valley), at Γ (one valley, 0.03 eV lower), at a point near k = (0, 0, 0.08) (2 valleys, 0.17 eV lower), at K (one valley, in one spin–orbit branch, 0.18 eV lower) and further off at other points. Here k is in the reciprocal axes of the conventional cell. Valleys with a barrier of under 15 meV between them count as one. Where the coupling parts the spins, a valley that is named for a point may lie beside it.", "The holes are so heavy that their band is probably the f band of Yb, so these values are unreliable.", "If the real crystal has a gap, even HSE06 may leave it too narrow or closed, since the structure was relaxed without one, which can move the bonds that set it.", "The undoped values hang on the overlap, and the coefficient above all on the assumption that electrons and holes have the same relaxation time.", "No doping that was calculated gives the coefficient the carriers' own sign, so they have no power factor.", "The remaining notes are on the crystal's structure and ground state.", "Learned potentials relaxed some other structures of this formula and put them higher, and DFT didn't calculate them, so one may still be lower.", "The ground state's bands, in r²SCAN, touch or overlap only slightly, and that functional can close a real gap.", "Spin–orbit coupling takes the ground state's density of states at the Fermi level from 0.16 to 2.01 per eV per atom. So large a change may come from a sharp peak, and is then unreliable."]}, "run_times": {"this_property": ["r²SCAN+SOC single point with band energies, 4 runs (9 atoms, 324 k-points): from 37 s (bands at 25 k-points) to 2.8 min (bands at 242 k-points) on 16 vCPUs (Intel Xeon), summing to 7.5 min.", "BoltzTraP2, band interpolation and Boltzmann transport (9 atoms, 42 bands, 526 irreducible k-points): 34 s on 4 vCPUs (AMD EPYC).", "BoltzTraP2, band interpolation and search for valleys (9 atoms, 42 bands, 526 irreducible k-points): 30 s on 4 vCPUs (AMD EPYC).", "Together these used 2.1 vCPU-hours."]}}